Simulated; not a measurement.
{"title": "A matched pair for the selective deposition of HfO₂: HfCl₄, with CF₃COOH as the inhibitor, on W(110) and on SiO₂", "precursor": "HfCl₄ [hafnium tetrachloride]", "inhibitor": "CF₃COOH [trifluoroacetic acid]", "co-reactant": "H₂O [water]", "series": ["Selective deposition: HfCl₄ [hafnium tetrachloride], after each inhibitor, on two surfaces. The first is bare W(110), and the second is amorphous SiO₂ with 4.1 OH per nm²"], "method": "Plane-wave PAW DFT, on periodic slabs. Learned potentials quenched any glass and proposed the poses and paths, and r²SCAN+rVV10 refined the lowest, so it gives the structures, bond lengths and charges. The other functionals' energies are single points on those structures, with hybrids only where the slab has a gap. A lower pose or path may exist, and only a few sorts of first reaction were searched. On a layer those were up to three sorts at what is left of the surface, and one attack on the inhibitor.", "known_errors": "Such calculations failed our test of whether they predict a measured selectivity. A kinetic rule, which we fixed beforehand, turned their energies into a call of growth on one surface, on the other, or with no selectivity. It was right for 22 of 50 published cases (44%), where always saying “no selectivity” is right for 25. Of the 25 selective cases it got 6 and had 3 backwards, and it called 9 of the other 25 selective. Where all the functionals agreed it was right for 19 of 38. On 24 further cases it got 11, as does that same guess. This tests the slabs, the energies and that rule together, and says nothing of any one energy's accuracy. The simpler comparisons of rates that are given here weren't tested themselves, and neither they nor the methods' agreement should be read as a forecast of whether or where a film grows. Each surface is one small, ideal patch, which is taken to stay as it is. A rate is that of the most reactive site that was found, however scarce, so a face with few such sites can seem as reactive as one with many. Steps, grain boundaries, dirt, later reactions, the precursor's decomposition in the gas and the growth of nuclei are left out, so a ratio of first steps' rates isn't a film's selectivity. This method's transition states missed our check against measurements: r²SCAN+rVV10 put 18 of 19, mostly of small molecules on silicon and metals, lower against the gas than experiments do, and was off by 0.38 eV on average (76% of their mean size, or 3.7 decades in a rate at 250 °C), and rev-vdW-DF2 by 0.30 eV (59%). A second check judged r²SCAN+rVV10's mean errors by pass marks that we fixed beforehand. Its measurements are mostly of small molecules, and its desorptions mostly of weakly bound ones, near 200 K. The 55 free-energy barriers to desorption from metals were 22% off, mostly too high, which passes, but is no better than guessing one value for all (rev-vdW-DF2 was 30% off, mostly too low, and misses). Without Au and Ag r²SCAN+rVV10's error is 32%, which would miss. The 31 on bare oxides and graphite were 18% off, which passes (rev-vdW-DF2 was 29% off, and misses). The 20 prefactors of desorption were 1.5 decades off, mostly too high, which only just passes, but is no better than guessing one value for all. The 16 free-energy barriers to a first reaction on metals were 26% off, mostly too low, which misses (rev-vdW-DF2 was 26% off, mostly too low, and misses). The 14 free-energy barriers to a layer's decomposition on metals were 51% off, mostly too high, which misses, and is no better than guessing one value for all (rev-vdW-DF2 was 50% off, and misses). The worst was four times too high, in a perfect layer that left its fragments no free site, and 3 more layers gave no value. The 10 chances that a precursor reacts at a collision were 4.2 decades off, too high in 8, which misses, and is no better than guessing one value for all (rev-vdW-DF2 was 4.0 decades off, too high in 8, and misses). About half of those references are our estimates from the dose that saturates a face, whereas the calculation is for its best site. The 12 chances that H₂ or CH₄ reacts at a collision with a metal were 1.6 decades off, too high in 12, which passes (rev-vdW-DF2 was 1.0 decades off, too high in 10, and passes). The 43 full layers' densities were 27% off, which misses. On metals the outcome was right for 42 of 43 molecules that react on heating, and 18 of 27 that leave whole, which misses. Another 5 of its slowest cases hadn't ended. No rate was checked for a precursor of Mo, Ru or Hf, on a native oxide, or for any precursor on a layer. The SiO₂ slab isn't in its lowest form. The values here count from the slab as it was prepared, unless they say otherwise.", "definitions": "Energies are electronic ones, in eV, with no zero-point term. A binding energy, a top and a reaction energy count from the surface and the molecule apart, and are negative where they lie lower. A reaction's top is its highest saddle, or what stands in for one, and its products may lie higher still. Its barrier is that top above the whole molecule's bound state, as it's given. No barrier was searched between that state and the gas or a path's start, so the desorption barrier is taken as the binding's size. A reaction's values are those of the site where its path was followed, and its product may lie lower at another. A table of the fastest reaction's rates takes each method's own fastest at each temperature. But on a layer each reaction's way in from the gas was followed too, and gives the top where it's the harder step. A layer's loss counts from the intact layer, with any co-reactant apart. It's that of one of the better-held molecules, so a weaker one may go sooner, and the last ones later. A method that has no value for it is given r²SCAN+rVV10's in the fates. Those and the uptakes are a freshly dosed layer's, before any co-reactant. A star marks what is bound to the surface, and ·H a molecule or ligand that has taken up a hydrogen.", "rates": {"about": "Rates are by transition-state theory, from each named method's energies on r²SCAN+rVV10's structures, with a value for each temperature. The spread is the range of the methods' logarithms. rev-vdW-DF2 and optB88-vdW are close kin, so their agreement shows little. Gases are ideal, with their translation, rigid rotation, symmetry number and spin. Calculated vibrations are r²SCAN+rVV10's harmonic ones, of the whole molecule and of the surface's light atoms that it engages. A small imaginary one counts as real, and any under 50 cm⁻¹ is raised to that. Vibrations from the clean face are r²SCAN+rVV10's harmonic ones for the same sort of state without the inhibitor, so they leave out any entropy that crowding takes. Estimated vibrations come from a rule of ours, which turns a gas's rigid motions into soft vibrations and is fitted to calculated ones, so their prefactors are only typical ones. On 919 calculated states, most of them outside that fit, it misses the free energy's thermal part by 12% on average (about 13-fold in a rate at 280 °C), and by far more with bulky ligands, so it's shifted to match a like calculated state where there is one. Every site is taken to cover 0.2 nm², to match the calculated one, to ignore its neighbours and to trap each molecule that strikes it while it's empty. Desorption follows from that by detailed balance. “At once” marks a constant over kT/h, about 10¹³ s⁻¹, where this theory fails and no spread is given. A reaction's rate is how fast an unreacted site is converted for good, if that were its only reaction. A product can fall back until its by-product leaves, or until a further step uses it up, which is assumed to take a second. Only the time that a site spends unreacted is counted, so a rate can exceed that step's. A reaction with no barrier, whose product lies below the bound molecule, is taken straight from the gas, with no wait as that molecule, so its rate is an upper limit. A layer's group that leaves as a molecule counts as lost only once it's in the gas. An H atom that splits off an arriving molecule on a metal is assumed not to return. The rate includes the wait for a molecule, so it can't exceed the collisions, and methods that all reach that limit may still differ on the barrier. Tunnelling, other conformers and a weakly bound molecule's free gliding are left out, so the spread isn't the whole error. These are single steps on an ideal face, and not rates of growth.", "celsius": [150, 250, 350], "pressures_Pa": {"precursor": 10, "inhibitor": 100, "co-reactant": 100}}, "surfaces": {"W(110)": {"is": "bare W(110)", "work_function_eV": {"r²SCAN+rVV10": 4.99}}, "SiO₂": {"is": "amorphous SiO₂ with 4.1 OH per nm²", "note": "This is one patch of 1.5 nm² of one glass, whose sites differ from each other and from other patches'. It has strained small rings, and hollows about 5 Å deep.", "slab's_band_edges_from_the_vacuum_eV": {"r²SCAN+rVV10": {"highest_filled": -8.15, "lowest_empty": -1.93}, "HSE06-D3(BJ)": {"highest_filled": -9.09, "lowest_empty": -1.75}}}}, "precursor_on_the_clean_surfaces": {"W(110)": {"cell": "1.13 nm², 64 atoms before the gas, 3×3 k-points and 510 eV", "whole_molecule": {"held_by": "4 bonds between its Hf and the face's W and 3 bonds between its Cl and the face's W", "shortest_distances_Å": {"its Hf to the face's W": 2.76, "its Cl to the face's W": 2.51}, "its_most_stretched_bond": "Hf–Cl, by 10%", "bader_charge_of_the_bound_molecule_e": -0.65, "binding_energy_eV": {"r²SCAN+rVV10": -3.09, "rev-vdW-DF2": -2.74, "optB88-vdW": -2.7, "spread": "0.39 eV (13%)"}, "vibrations": "calculated", "desorption": {"log10_prefactor_per_second_at_250_C": 17.4, "log10_rate_constant_per_second": {"r²SCAN+rVV10": [-18.1, -11.3, -6.7], "rev-vdW-DF2": [-14.0, -8.0, -3.9], "optB88-vdW": [-13.5, -7.6, -3.6], "spread": [4.6, 3.7, 3.1]}}}, "fastest_reaction_by_r²SCAN+rVV10_at_250_C": {"equation": "HfCl₄ → HfCl₃* + Cl*", "doubts": ["Some of these results are doubtful; see the notes after them."], "sort": "scission of its Hf–Cl bond", "lengths_at_its_top_Å": {"Hf–Cl, parting": 3.27}, "bader_charge_of_the_gas's_atoms_at_its_end_e": -1.16, "reaction_energy_eV": {"rev-vdW-DF2": -2.66, "optB88-vdW": -2.48}, "vibrations": "calculated", "log10_prefactor_per_second_at_250_C": 12.2, "notes_on_the_results": {"doubts": ["By r²SCAN+rVV10 at 250 °C its product mostly falls back, so its rate rests on the assumed further step, and would be higher if that is quicker, as when its parts move apart on the metal or one of them desorbs."]}}}, "SiO₂": {"cell": "1.45 nm², 101 atoms before the gas, 1×1 k-points and 540 eV", "whole_molecule": {"held_by": "2 bonds between its Hf and the face's O and 2 hydrogen bonds between its Cl and the face's H", "shortest_distances_Å": {"its Hf to the face's O": 2.32, "its Cl to the face's H": 2.36}, "its_most_stretched_bond": "Hf–Cl, by 6%", "bader_charge_of_the_bound_molecule_e": -0.04, "binding_energy_eV": {"r²SCAN+rVV10": -1.32, "rev-vdW-DF2": -1.03, "optB88-vdW": -1.28, "HSE06-D3(BJ)": -1.36, "ωB97M-V": -1.44, "spread": "0.41 eV (31%)"}, "vibrations": "calculated", "desorption": {"log10_prefactor_per_second_at_250_C": 17.4, "log10_rate_constant_per_second": {"r²SCAN+rVV10": [3.0, 5.7, 7.6], "rev-vdW-DF2": [6.4, 8.5, 9.9], "optB88-vdW": [3.5, 6.2, 8.0], "HSE06-D3(BJ)": [2.5, 5.4, 7.3], "ωB97M-V": [1.6, 4.6, 6.7], "spread": [4.8, 3.9, 3.2]}}}, "fastest_reaction_by_r²SCAN+rVV10_at_250_C": {"equation": "O–H* + HfCl₄ → O–HfCl₃* + HCl", "sort": "exchange of its Cl with the face's O–H", "lengths_at_its_top_Å": {"O–H, parting": 1.39, "H–Cl, forming": 1.43, "Hf–O, forming": 2.1}, "reaction_energy_with_the_by_product_in_the_gas_eV": {"r²SCAN+rVV10": -0.56, "rev-vdW-DF2": -0.43, "optB88-vdW": -0.59, "HSE06-D3(BJ)": -0.66, "ωB97M-V": -0.67, "spread": "0.24 eV (43%)"}, "desorption_barrier_of_the_by_product_eV": {"r²SCAN+rVV10": 0.5, "rev-vdW-DF2": 0.4, "optB88-vdW": 0.49, "HSE06-D3(BJ)": 0.43, "ωB97M-V": 0.49, "spread": "0.10 eV (20%)"}, "vibrations": "calculated", "log10_prefactor_per_second_at_250_C": 12.5}}}, "inhibitor_on_the_clean_surfaces": {"W(110)": {"cell": "1.13 nm², 64 atoms before the gas, 3×3 k-points and 570 eV", "whole_molecule": {"held_by": "1 bond between its C and the face's W and 3 bonds between its O and the face's W", "shortest_distances_Å": {"its C to the face's W": 2.2, "its O to the face's W": 2.13}, "its_most_stretched_bond": "C–O, by 20%", "bader_charge_of_the_bound_molecule_e": -1.18, "binding_energy_eV": {"r²SCAN+rVV10": -2.51, "rev-vdW-DF2": -2.15, "optB88-vdW": -2.2, "spread": "0.36 eV (14%)"}, "vibrations": "calculated", "desorption": {"log10_prefactor_per_second_at_250_C": 18.7, "log10_rate_constant_per_second": {"r²SCAN+rVV10": [-10.6, -5.0, -1.2], "rev-vdW-DF2": [-6.4, -1.6, 1.7], "optB88-vdW": [-6.9, -2.0, 1.3], "spread": [4.2, 3.4, 2.9]}}}, "fastest_reaction_by_r²SCAN+rVV10_at_250_C": {"equation": "CF₃COOH → C₂OF₃* + O* + H*, in which further bonds part too", "doubts": ["Some of these results are doubtful; see the notes after them."], "sort": "scission of its O–H bond", "lengths_at_its_top_Å": {"O–H, parting": 1.25}, "bader_charge_of_the_gas's_atoms_at_its_end_e": -3.13, "vibrations": "calculated", "log10_prefactor_per_second_at_250_C": 13.3, "notes_on_the_results": {"doubts": ["Bonds other than its own changed too, and the energies include that.", "Its reaction energy is that of a lower form of the product, to which no way was calculated."]}}}, "SiO₂": {"cell": "1.45 nm², 101 atoms before the gas, 1×1 k-points and 570 eV", "whole_molecule": {"held_by": "1 hydrogen bond between its H and the face's O and 1 hydrogen bond between its O and the face's H", "shortest_distances_Å": {"its H to the face's O": 1.69, "its O to the face's H": 1.75}, "its_most_stretched_bond": "O–H, by 3%", "bader_charge_of_the_bound_molecule_e": -0.03, "binding_energy_eV": {"r²SCAN+rVV10": -1.03, "rev-vdW-DF2": -0.92, "optB88-vdW": -1.11, "HSE06-D3(BJ)": -0.98, "ωB97M-V": -0.98, "spread": "0.19 eV (18%)"}, "vibrations": "calculated", "desorption": {"log10_prefactor_per_second_at_250_C": 17.8, "log10_rate_constant_per_second": {"r²SCAN+rVV10": [6.7, 8.9, 10.3], "rev-vdW-DF2": [8.0, 9.9, 11.1], "optB88-vdW": [5.7, 8.0, 9.6], "HSE06-D3(BJ)": [7.4, 9.4, 10.7], "ωB97M-V": [7.3, 9.3, 10.7], "spread": [2.3, 1.9, 1.5]}}}, "fastest_reaction_by_r²SCAN+rVV10_at_250_C": {"equation": "OH* + CF₃COOH → O₂CCF₃* + H₂O", "sort": "condensation of its O–H with the face's O–H group", "lengths_at_its_top_Å": {"O–H, parting": 1.35, "Si–O, parting": 1.81, "H–O, forming": 1.08, "Si–O, forming": 1.92}, "reaction_energy_with_the_by_product_in_the_gas_eV": {"r²SCAN+rVV10": 0.11, "rev-vdW-DF2": 0.14, "optB88-vdW": 0.03, "HSE06-D3(BJ)": 0.11, "ωB97M-V": 0.08, "spread": "0.11 eV (100%)"}, "the_same_with_the_product_settled_to_a_lower_form_which_the_rates_do_not_use_eV": {"r²SCAN+rVV10": -0.07, "rev-vdW-DF2": -0.05, "optB88-vdW": -0.14, "HSE06-D3(BJ)": -0.09, "ωB97M-V": -0.08, "spread": "0.09 eV"}, "desorption_barrier_of_the_by_product_eV": {"r²SCAN+rVV10": 0.67, "rev-vdW-DF2": 0.6, "optB88-vdW": 0.65, "HSE06-D3(BJ)": 0.63, "ωB97M-V": 0.59, "spread": "0.08 eV (12%)"}, "vibrations": "calculated", "log10_prefactor_per_second_at_250_C": 11.6}, "other_reactions": [{"equation": "CF₃COOH → O₂CCF₃* + H*, opening one of the face's Si–O bonds", "doubts": ["Some of these results are doubtful; see the notes after them."], "notes_on_the_results": {"doubts": ["At 250 °C its product mostly falls back.", "A path with a saddle 0.30 eV lower was passed over, for its poorer product or its other stages.", "Its reaction energy is that of a lower form of the product, to which no way was calculated."]}}]}}, "inhibitor_layers": {"W(110)": {"form": "a layer of C₂OF₃ and O from CF₃COOH, held by C–W and O–W bonds (CF₃COOH → C₂OF₃* + O* + ½ H₂)", "doubts": ["Some of these results are doubtful; see the notes after them."], "molecules_in_the_cell": 5, "molecules_per_nm2": 3.4, "height_Å": 3.8, "bonds_to_the_face_of_its_largest_fragment": {"O–W": {"for_each_molecule": 2.0, "mean_Å": 2.1}, "C–W": {"for_each_molecule": 3.0, "mean_Å": 2.27}}, "share_of_the_face_hidden_from_above": 0.82, "widest_opening_from_above_Å": 2.6, "widest_opening_with_one_missing_Å": 2.7, "energy_of_adding_the_first_eV": {"r²SCAN+rVV10": -4.53, "rev-vdW-DF2": -4.06, "optB88-vdW": -4.12, "spread": "0.47 eV (10%)"}, "loss_by_heat": {"equation": "C₂F₃O* → CF₃* + CO*", "doubts": ["An acid's layer on a metal may also decompose by C–O or C–F scission, which wasn't searched, and so may go far sooner than this.", "Some of these results are doubtful; see the notes after them."], "reaction_energy_eV": {"r²SCAN+rVV10": 1.11, "rev-vdW-DF2": 1.15, "optB88-vdW": 1.1, "spread": "0.05 eV (5%)"}, "vibrations": "calculated and estimated", "log10_rate_of_crossing_its_top_per_molecule_per_second": {"r²SCAN+rVV10": [-9.1, -4.8, -1.9], "rev-vdW-DF2": [-7.9, -3.9, -1.1], "optB88-vdW": [-8.0, -4.0, -1.2], "spread": [1.2, 0.9, 0.8]}, "notes_on_the_results": {"doubts": ["By r²SCAN+rVV10 at 250 °C its product mostly falls back, so its rate of crossing is an upper limit on its decomposing by this path.", "In C₂F₃O* → CF₃* + CO* nothing was followed to the gas. Its products lie where the path ended, which may be far above their lowest places. So the molecule may decompose nearly as fast as it crosses that top."]}}, "loss_by_H₂O": {"equation": "C₂F₃O* + H₂O → C₂HF₃O + OH*", "doubts": ["Some of these results are doubtful; see the notes after them."], "note": "In r²SCAN+rVV10 its top is crossed far faster than this, and the rate is set by the escape of what leaves.", "reaction_energy_with_the_by_product_adsorbed_eV": {"r²SCAN+rVV10": -0.74, "rev-vdW-DF2": -0.54, "optB88-vdW": -0.58, "spread": "0.20 eV (27%)"}, "reaction_energy_with_the_by_product_in_the_gas_eV": {"r²SCAN+rVV10": 0.87, "rev-vdW-DF2": 0.65, "optB88-vdW": 0.63, "spread": "0.24 eV (28%)"}, "the_same_with_the_product_settled_to_a_lower_form_which_the_rates_do_not_use_eV": {"r²SCAN+rVV10": 0.79, "rev-vdW-DF2": 0.54, "optB88-vdW": 0.52, "spread": "0.27 eV (34%)"}, "vibrations": "calculated", "notes_on_the_results": {"doubts": ["The layer is crowded, in that its weakest molecule gains 0.9 eV less than a lone one in r²SCAN+rVV10. Any one molecule's loss can relieve that, so a fast loss may only thin the layer."]}}, "notes_on_the_results": {"doubts": ["A lone molecule's first product reacted further as DFT relaxed it, and the layer is of what it became. In a crowded layer that might not happen."]}}, "SiO₂": {"form": "a layer of C₂O₂F₃ from CF₃COOH, held by O–Si bonds, in place of some of the face's OH (CF₃COOH + OH* → C₂O₂F₃* + H₂O)", "molecules_in_the_cell": 5, "molecules_per_nm2": 3.4, "height_Å": 2.2, "bonds_to_the_face": {"O–Si": {"for_each_molecule": 1.0, "mean_Å": 1.66}}, "hydrogen_bonds": {"the face's O–H to its O": {"for_each_molecule": 0.2, "mean_Å": 1.77}}, "share_of_the_face_hidden_from_above": 0.7, "widest_opening_from_above_Å": 3.2, "widest_opening_with_one_missing_Å": 4.5, "face's_protons_left_in_the_cell": {"O–H": 1}, "energy_of_adding_the_first_eV": {"r²SCAN+rVV10": -0.07, "rev-vdW-DF2": -0.05, "optB88-vdW": -0.14, "HSE06-D3(BJ)": -0.09, "ωB97M-V": -0.08, "spread": "0.09 eV"}, "loss_by_heat": {"equation": "C₂F₃O₂* + H* → CF₃COOH", "doubts": ["Some of these results are doubtful; see the notes after them."], "reaction_energy_with_the_by_product_in_the_gas_eV": {"r²SCAN+rVV10": 1.47, "rev-vdW-DF2": 1.15, "optB88-vdW": 1.31, "HSE06-D3(BJ)": 1.39, "ωB97M-V": 1.44, "spread": "0.32 eV (22%)"}, "vibrations": "calculated", "log10_rate_per_molecule_per_second": {"rev-vdW-DF2": [5.5, 7.8, 8.8], "optB88-vdW": [3.5, 6.3, 8.0], "HSE06-D3(BJ)": [2.6, 5.5, 7.2], "ωB97M-V": [2.0, 5.0, 6.7]}, "notes_on_the_results": {"doubts": ["Another proposed path, which might be lower, came to nothing in DFT.", "The step C₂F₃O₂* + H* → CF₃COOH uses up a cell's 1 remaining acidic H, so by itself it can take at most 1 of its 5 molecules, and only thins the layer.", "The layer is crowded, in that its weakest molecule gains 0.3 eV less than a lone one in r²SCAN+rVV10. Any one molecule's loss can relieve that, so a fast loss may only thin the layer."]}}, "loss_by_H₂O": {"equation": "C₂F₃O₂* + H₂O → CF₃COOH + OH*", "doubts": ["Where a top has no imaginary vibration, its softest one is taken as the reaction's.", "Some of these results are doubtful; see the notes after them."], "reaction_energy_with_the_by_product_in_the_gas_eV": {"r²SCAN+rVV10": 0.01, "rev-vdW-DF2": -0.06, "optB88-vdW": 0.14, "HSE06-D3(BJ)": -0.09, "ωB97M-V": 0.06, "spread": "0.23 eV"}, "vibrations": "calculated", "notes_on_the_results": {"doubts": ["Its top has no imaginary vibration among the atoms that were moved, so it's very flat, or needs more of the face to move.", "The layer is crowded, in that its weakest molecule gains 0.3 eV less than a lone one in r²SCAN+rVV10. Any one molecule's loss can relieve that, so a fast loss may only thin the layer."]}}}}, "precursor_on_a_full_layer": {"W(110)": {"not_searched": ["No further reaction was searched, since in the learned potential the precursor reacts freely with the face itself."], "whole_molecule": {"held_by": "bonding of its Hf to an inhibitor's O, bonding of its Cl to the face's W and bonding of its Hf to an inhibitor's F", "shortest_distances_Å": {"its Cl to the face's W": 2.59, "its Hf to an inhibitor's O": 2.16}, "height_of_its_Hf_above_the_undisturbed_layer's_highest_heavy_atom_Å": -0.3, "bader_charge_of_the_bound_molecule_e": 0.16, "binding_energy_eV": {"r²SCAN+rVV10": -1.26, "rev-vdW-DF2": -0.92, "optB88-vdW": -1.15, "spread": "0.34 eV (27%)"}, "vibrations": "estimated", "desorption": {"log10_prefactor_per_second_at_250_C": 18.3, "log10_rate_constant_per_second": {"r²SCAN+rVV10": [4.0, 6.7, 8.6], "rev-vdW-DF2": [8.1, 10.1, 11.4], "optB88-vdW": [5.4, 7.8, 9.5], "spread": [4.1, 3.4, 2.8]}}}, "other_reactions": [{"equation": "HfCl₄ → its products* (Hf–Cl parted)", "doubts": ["Some of these results are doubtful; see the notes after them."], "r²SCAN+rVV10": {"reaction_energy_eV": -1.86}, "notes_on_the_results": {"doubts": ["No barrier was found.", "At 250 °C its product mostly falls back.", "That nothing hinders its way from the gas is the learned potential's finding alone."]}}]}, "SiO₂": {"note": "These take the layer as given, though r²SCAN+rVV10 doesn't show it to stay at 150 or 250 or 350 °C.", "cell": "1.45 nm², with 126 atoms in the slab and its layer, 1×1 k-points and a cutoff of 570 eV", "whole_molecule": {"held_by": "bonding of its Hf to an inhibitor's O", "shortest_distances_Å": {"its Hf to an inhibitor's O": 2.31}, "height_of_its_Hf_above_the_undisturbed_layer's_highest_heavy_atom_Å": -0.3, "bader_charge_of_the_bound_molecule_e": 0.01, "binding_energy_eV": {"r²SCAN+rVV10": -0.77, "rev-vdW-DF2": -0.53, "optB88-vdW": -0.77, "HSE06-D3(BJ)": -0.65, "ωB97M-V": -0.79, "spread": "0.26 eV (34%)"}, "vibrations": "estimated", "desorption": {"log10_prefactor_per_second_at_250_C": 17.9, "log10_rate_constant_per_second": {"r²SCAN+rVV10": [9.1, 10.8, 11.9], "rev-vdW-DF2": [12.0, "at once", "at once"], "optB88-vdW": [9.1, 10.8, 11.9], "HSE06-D3(BJ)": [10.5, 11.9, 12.8], "ωB97M-V": [8.8, 10.6, 11.7], "spread": [3.2, null, null]}}}, "fastest_reaction_by_r²SCAN+rVV10_at_250_C": {"equation": "O–H* + HfCl₄ → O–HfCl₃* + HCl", "sort": "exchange of its Cl with the face's O–H", "lengths_at_its_top_Å": {"O–H, parting": 1.72, "H–Cl, forming": 1.33, "Hf–O, forming": 2.16}, "reaction_energy_with_the_by_product_in_the_gas_eV": {"r²SCAN+rVV10": 0.49, "rev-vdW-DF2": 0.69, "optB88-vdW": 0.41, "HSE06-D3(BJ)": 0.65, "ωB97M-V": 0.41, "spread": "0.28 eV (57%)"}, "desorption_barrier_of_the_by_product_eV": "The products lie under 0.1 eV higher apart than where the path ended, which may be a strained state.", "vibrations": "calculated and from the clean face and estimated", "log10_prefactor_per_second_at_250_C": 13.1}, "other_reactions": [{"equation": "[C₂F₃O₂]* + HfCl₄ → Cl* + [C₂F₃O₂]HfCl₃, where the inhibitor's group is in square brackets", "doubts": ["Some of these results are doubtful; see the notes after them."], "r²SCAN+rVV10": {"reaction_energy_with_the_by_product_in_the_gas_eV": 0.27}, "notes_on_the_results": {"doubts": ["Its saddle is so flat that the precursor's and the reacting atoms' vibrations show no unstable mode, so it may be only a shoulder."]}}]}}, "precursor_on_a_layer_with_one_molecule_missing": {"W(110)": {"not_searched": ["No further reaction was searched, since in the learned potential the precursor reacts freely with the face itself."], "whole_molecule": {"held_by": "bonding of its Hf to an inhibitor's O, bonding of its Cl to the face's W and bonding of its Hf to the face's W", "shortest_distances_Å": {"its Hf to an inhibitor's O": 2.27, "its Cl to the face's W": 2.59}, "height_of_its_Hf_above_the_undisturbed_layer's_highest_heavy_atom_Å": -1.1, "bader_charge_of_the_bound_molecule_e": -0.03, "binding_energy_eV": {"r²SCAN+rVV10": -1.57, "rev-vdW-DF2": -1.14, "optB88-vdW": -1.23, "spread": "0.43 eV (27%)"}, "vibrations": "estimated", "desorption": {"log10_prefactor_per_second_at_250_C": 18.3, "log10_rate_constant_per_second": {"r²SCAN+rVV10": [0.4, 3.8, 6.1], "rev-vdW-DF2": [5.4, 7.9, 9.6], "optB88-vdW": [4.3, 7.0, 8.8], "spread": [5.0, 4.1, 3.5]}}}, "fastest_reaction_by_r²SCAN+rVV10_at_250_C": {"equation": "HfCl₄ → its products* (Hf–Cl parted)", "doubts": ["Some of these results are doubtful; see the notes after them."], "sort": "the reaction of a pose as DFT relaxed it", "reaction_energy_eV": {"r²SCAN+rVV10": -2.16, "rev-vdW-DF2": -1.78, "optB88-vdW": -1.89, "spread": "0.38 eV (18%)"}, "vibrations": "estimated", "notes_on_the_results": {"doubts": ["No barrier was found on the path to its product, so its rate is an upper limit.", "That nothing hinders its way from the gas is the learned potential's finding alone."]}}, "other_reactions": [{"equation": "HfCl₄ → HfCl₃* + Cl*", "doubts": ["Some of these results are doubtful; see the notes after them."], "r²SCAN+rVV10": {"reaction_energy_eV": -2.15}, "notes_on_the_results": {"doubts": ["Its saddle wasn't followed down to the reactants and the products."]}}]}, "SiO₂": {"note": "These take the layer as given, though r²SCAN+rVV10 doesn't show it to stay at 150 or 250 or 350 °C.", "cell": "1.45 nm², with 121 atoms in the slab and its layer, 1×1 k-points and a cutoff of 570 eV", "whole_molecule": {"held_by": "bonding of its Hf to an inhibitor's O, bonding of its Hf to the face's O and hydrogen bonding of its Cl to the face's H", "shortest_distances_Å": {"its Cl to the face's H": 2.45, "its Hf to the face's O": 2.42, "its Hf to an inhibitor's O": 2.3}, "height_of_its_Hf_above_the_undisturbed_layer's_highest_heavy_atom_Å": -2.1, "bader_charge_of_the_bound_molecule_e": -0.01, "binding_energy_eV": {"r²SCAN+rVV10": -0.96, "rev-vdW-DF2": -0.62, "optB88-vdW": -0.9, "HSE06-D3(BJ)": -0.91, "ωB97M-V": -1.05, "spread": "0.43 eV (45%)"}, "vibrations": "estimated", "desorption": {"log10_prefactor_per_second_at_250_C": 17.8, "log10_rate_constant_per_second": {"r²SCAN+rVV10": [6.4, 8.6, 10.0], "rev-vdW-DF2": [10.4, 11.8, 12.8], "optB88-vdW": [7.1, 9.1, 10.5], "HSE06-D3(BJ)": [6.9, 9.0, 10.4], "ωB97M-V": [5.2, 7.7, 9.3], "spread": [5.2, 4.1, 3.5]}}}, "fastest_reaction_by_r²SCAN+rVV10_at_250_C": {"equation": "O–H* + HfCl₄ → O–HfCl₃* + HCl", "sort": "exchange of its Cl with the face's O–H", "lengths_at_its_top_Å": {"O–H, parting": 1.49, "H–Cl, forming": 1.39, "Hf–O, forming": 2.11}, "reaction_energy_with_the_by_product_in_the_gas_eV": {"r²SCAN+rVV10": -0.43, "rev-vdW-DF2": -0.25, "optB88-vdW": -0.48, "HSE06-D3(BJ)": -0.46, "ωB97M-V": -0.52, "spread": "0.27 eV (63%)"}, "desorption_barrier_of_the_by_product_eV": "The products lie under 0.1 eV higher apart than where the path ended, which may be a strained state.", "vibrations": "calculated and from the clean face and estimated", "log10_prefactor_per_second_at_250_C": 13.1}, "other_reactions": [{"equation": "[C₂F₃O₂]* + HfCl₄ → Cl* + [C₂F₃O₂]HfCl₃, where the inhibitor's group is in square brackets", "r²SCAN+rVV10": {"reaction_energy_with_the_by_product_in_the_gas_eV": 0.27}}]}}, "comparison": {"about": "These are calculated steps on ideal slabs, and no forecast of whether or where a film grows, even where the methods agree. A rule that we built on such steps called 22 of 50 published cases of selective deposition rightly (44%), where always saying “no selectivity” gets 25. What follows comes from the same states as the rates above. The precursor's uptake is how often an empty site gains it for at least a second. Where the bound molecule stays that long, every collision is assumed to count, less any that a calculated saddle before that state turns back. Otherwise it's the collisions times the chance of its likeliest reaction that leaves its central atom there. It has a range where a product can fall back or carry that atom off, or where the whole molecule, if it ignored its neighbours, would fill most sites but leaves within a second, as the further step that uses that state up takes a second or no time. Where r²SCAN+rVV10 has a by-product leave within that second, its calculated exit is the further step, and gives no range. By our own criterion the inhibitor stays where a lone molecule takes the layer's form within 100 s at 100 Pa, and then can't return to the gas within a second. A form that loses an H to a metal, or an acidic one to a bare metallic nitride's N or a metal's adsorbed O (whose hop to the metal is assumed), stays instead unless it's over 0.2 eV uphill in free energy, with that H adsorbed or gone as H₂ at 0.1 Pa, and always where we lack the H's energy. The layer is then taken to be complete, unless heat removes one of its molecules, or takes one over the top of a scission on a metal (other than a β hydrogen's), within a second, which may only thin it, and the precursor then has no rate. Nor has it where a form that wouldn't last crosses such a top, or loses one of two fragments other than H, sooner than it returns to the gas. Otherwise, where no form stays the surface is taken to be clean, though a few molecules may still break there, and where only another form does, whose layer wasn't calculated, the precursor has no rate. A layer is full by our own cut-off on what a further molecule gains, and a missing molecule's site is as it was before the inhibitor came. Further bonds, cross-links and reactions of a molecule's leftover ligands are left out, and only a few sorts of loss were searched. A form that has given off a by-product is assumed not to return, though on a hydroxylated oxide it might, by taking a neighbouring OH's proton.", "the_inhibitor's_fate": {"W(110)": {"note": "These leave out a possible way of decomposing, which wasn't searched.", "r²SCAN+rVV10": ["stays as fragments", "stays as fragments", "stays as fragments"], "rev-vdW-DF2": ["stays as fragments", "stays as fragments", "stays as fragments"], "optB88-vdW": ["stays as fragments", "stays as fragments", "stays as fragments"]}, "SiO₂": {"r²SCAN+rVV10": ["reacts too slowly to stay", "reacts too slowly to stay", "is thinned by heat"], "rev-vdW-DF2": ["reacts too slowly to stay", "reacts too slowly to stay", "reacts too slowly to stay"], "optB88-vdW": ["reacts too slowly to stay", "is thinned by heat", "is thinned by heat"], "HSE06-D3(BJ)": ["reacts too slowly to stay", "reacts too slowly to stay", "reacts too slowly to stay"], "ωB97M-V": ["reacts too slowly to stay", "reacts too slowly to stay", "reacts too slowly to stay"]}}, "log10_of_the_precursor's_uptake_on_W(110)_over_that_on_SiO₂": {"without the inhibitor": {"r²SCAN+rVV10": [0.0, 0.0, 0.0], "rev-vdW-DF2": [0.1, 0.4, 1.0], "optB88-vdW": [0.0, 0.0, 0.1], "spread": [0.1, 0.4, 1.0]}}, "at_250_C": {"the inhibitor": "By r²SCAN+rVV10, on W(110) the inhibitor stays as fragments, and on SiO₂ it reacts too slowly to stay. On W(110) H₂O removes a better-held molecule of the layer in about 10^1 s (C₂F₃O* + H₂O → C₂HF₃O + OH*, +0.9 eV), which may only thin it, as it's crowded. What that leaves can differ from the calculated gap. On W(110) the layer is of what a lone molecule went on to become (CF₃COOH → C₂OF₃* + O* + ½ H₂) after scission of its O–H bond, which might not happen in a crowd. On W(110) one more molecule would still lower the free energy, by about 1.7 eV, so a real layer is probably denser, and may block better. On W(110) the layer may decompose far sooner than calculated, by a scission that wasn't searched. On SiO₂ the inhibitor would react in about 10^2.0 s, so a longer dose or a slightly lower barrier would leave some of it. By optB88-vdW, on SiO₂ it is thinned by heat.", "without the inhibitor": "By r²SCAN+rVV10, on W(110) the precursor binds by 3.1 eV and stays, and is assumed to be taken up at every collision, which is an upper limit, as any barrier on its way in is left out. On SiO₂ the precursor is taken up by reacting (O–H* + HfCl₄ → O–HfCl₃* + HCl), at about 10^4 s⁻¹. Its calculated uptake is within tenfold on the two by all 3 methods. It's over 1 s⁻¹ on both by all 3 methods."}}}